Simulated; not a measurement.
{"formula": "Tm2ZnS4", "space_group": "Pnma", "property": "formation and cohesive energy", "units": {"formation energy": "eV per atom"}, "notes": ["The measured volume is a single paper's, mostly at room temperature, and other papers' can differ from it by 1 or 2%.", "These energies are for 0 K, without zero-point motion, and without spin–orbit coupling unless their method names it.", "The starting structure is a measured one from the Crystallography Open Database, with 28 atoms in the primitive cell.", "Our PAW files hold the 4f electrons of Tm in the core, as those of a trivalent ion, so its 4f moments and levels are left out unless a method treats that shell by name.", "A method without structure_from relaxed the crystal itself. Its time sums all of its runs on this crystal, with any search of magnetic orders. A method with structure_from starts from that ground state, whose runs its time leaves out, and so does one with relaxed_again_from, which then relaxes the crystal by its own method. Runs on elements and free atoms, which many crystals share, are mostly left out too. Machines differ, so like runs' times can differ severalfold. K-points are counted before symmetry."], "calculated": {"the local density approximation": [{"method": "LDA", "program": "our DFT code", "notes": ["Its PAW files were made for PBE, and in tests two programs' LDA formation energies typically differed by 0.01 eV per atom, and by 0.02 in oxides."], "values": {"formation energy": -1.759}, "volume_above_measured_percent": -6.2, "vCPU_hours": 0.33, "longest_run": "Our DFT code, LDA relaxation (28 atoms, 18 k-points, 5 steps): 1.7 min on 4 vCPUs (Intel Xeon)"}], "GGAs": [{"method": "BLYP", "program": "our DFT code", "values": {"formation energy": -1.802}, "volume_above_measured_percent": 5.7, "vCPU_hours": 0.53, "longest_run": "Our DFT code, BLYP relaxation (28 atoms, 18 k-points, 9 steps): 67 s on 16 vCPUs (AMD EPYC)"}, {"method": "PBE", "program": "VASP 6.6.1", "values": {"formation energy": -1.708}, "volume_above_measured_percent": 1.1}, {"method": "PBE", "program": "our DFT code", "values": {"formation energy": -1.717}, "volume_above_measured_percent": 1.0, "vCPU_hours": 0.45, "longest_run": "Our DFT code, PBE single point (28 atoms, 18 k-points, spin-polarised): 60 s on 4 vCPUs (Intel Xeon)"}, {"method": "PBEsol", "program": "our DFT code", "values": {"formation energy": -1.73}, "volume_above_measured_percent": -3.2, "vCPU_hours": 0.4, "longest_run": "Our DFT code, PBEsol single point (28 atoms, 18 k-points, spin-polarised): 65 s on 4 vCPUs (Intel Xeon)"}, {"method": "PBEsol", "program": "VASP 6.6.1", "values": {"formation energy": -1.722}, "volume_above_measured_percent": -3.1}, {"method": "revPBE", "program": "our DFT code", "values": {"formation energy": -1.666}, "volume_above_measured_percent": 3.5, "vCPU_hours": 0.59, "longest_run": "Our DFT code, revPBE single point (28 atoms, 18 k-points, spin-polarised): 66 s on 4 vCPUs (Intel Xeon)"}, {"method": "RPBE", "program": "our DFT code", "values": {"formation energy": -1.662}, "volume_above_measured_percent": 4.4, "vCPU_hours": 0.45, "longest_run": "Our DFT code, RPBE single point (28 atoms, 18 k-points, spin-polarised): 66 s on 4 vCPUs (Intel Xeon)"}], "GGAs with dispersion forces": [{"method": "BEEF-vdW", "program": "VASP 6.6.1", "values": {"formation energy": -1.747}, "volume_above_measured_percent": 1.9}, {"method": "optB86b-vdW", "program": "VASP 6.6.1", "values": {"formation energy": -1.784}, "volume_above_measured_percent": -1.2}, {"method": "optB88-vdW", "program": "VASP 6.6.1", "values": {"formation energy": -1.837}, "volume_above_measured_percent": 0.0}, {"method": "PBE+D3", "program": "our DFT code", "values": {"formation energy": -1.759}, "volume_above_measured_percent": -2.3, "vCPU_hours": 0.43, "longest_run": "Our DFT code, PBE+D3 single point (28 atoms, 18 k-points, spin-polarised): 63 s on 4 vCPUs (Intel Xeon)"}, {"method": "rev-vdW-DF2", "program": "VASP 6.6.1", "values": {"formation energy": -1.783}, "volume_above_measured_percent": -1.0}, {"method": "revPBE+D3", "program": "our DFT code", "values": {"formation energy": -1.77}, "volume_above_measured_percent": -3.2, "vCPU_hours": 0.48, "longest_run": "Our DFT code, revPBE+D3 single point (28 atoms, 18 k-points, spin-polarised): 66 s on 4 vCPUs (Intel Xeon)"}, {"method": "rVV10", "program": "VASP 6.6.1", "values": {"formation energy": -1.77}, "volume_above_measured_percent": 1.8}, {"method": "vdW-DF-cx", "program": "VASP 6.6.1", "values": {"formation energy": -1.764}, "volume_above_measured_percent": -2.3}, {"method": "vdW-DF2", "program": "VASP 6.6.1", "values": {"formation energy": -1.876}, "volume_above_measured_percent": 6.8}, {"method": "vdW-DF3-opt2", "program": "VASP 6.6.1", "values": {"formation energy": -1.785}, "volume_above_measured_percent": -1.6}], "meta-GGAs": [{"method": "LAK", "program": "VASP 6.6.1", "values": {"formation energy": -1.997}, "volume_above_measured_percent": 1.9}, {"method": "MS2", "program": "VASP 6.6.1", "values": {"formation energy": -1.796}, "volume_above_measured_percent": -1.5}, {"method": "OFR2", "program": "VASP 6.6.1", "notes": ["In our tests this functional took one or more elements, which it isn't run on, to energies that seem too low by over 0.1 eV per atom. A compound could do the same."], "values": {"formation energy": -1.832}, "volume_above_measured_percent": -2.8}, {"method": "revTPSS", "program": "VASP 6.6.1", "notes": ["In our tests this functional took one or more elements, which it isn't run on, to energies that seem too low by over 0.1 eV per atom. A compound could do the same."], "values": {"formation energy": -1.726}, "volume_above_measured_percent": -0.4}, {"method": "r²SCAN", "program": "our DFT code", "values": {}, "volume_above_measured_percent": -0.8, "vCPU_hours": 0.2, "longest_run": "Our DFT code, r²SCAN single point (28 atoms, 18 k-points, spin-polarised): 29 s on 4 vCPUs (AMD EPYC)"}, {"method": "r²SCAN", "program": "VASP 6.6.1", "values": {}, "volume_above_measured_percent": -0.8}, {"method": "r²SCAN+D3", "program": "our DFT code", "values": {"formation energy": -1.996}, "volume_above_measured_percent": -2.1, "vCPU_hours": 0.31, "longest_run": "Our DFT code, r²SCAN+D3 single point (28 atoms, 18 k-points, spin-polarised): 54 s on 4 vCPUs (Intel Xeon)"}, {"method": "r²SCAN+D4", "program": "our DFT code", "values": {"formation energy": -1.998}, "volume_above_measured_percent": -1.7, "vCPU_hours": 0.28, "longest_run": "Our DFT code, r²SCAN+D4 single point (28 atoms, 18 k-points, spin-polarised): 45 s on 4 vCPUs (Intel Xeon)"}, {"method": "r²SCAN+rVV10", "program": "our DFT code", "values": {}, "volume_above_measured_percent": -2.0, "vCPU_hours": 0.37, "longest_run": "Our DFT code, r²SCAN+rVV10 relaxation (28 atoms, 18 k-points, 4 steps): 24 s on 16 vCPUs (AMD EPYC)"}, {"method": "SCAN", "program": "VASP 6.6.1", "values": {"formation energy": -1.946}, "volume_above_measured_percent": -1.8}], "hybrid functionals": [{"method": "B3LYP", "program": "our DFT code", "values": {"formation energy": -2.0}, "volume_above_measured_percent": 3.5, "vCPU_hours": 4.4, "longest_run": "Our DFT code, B3LYP relaxation (28 atoms, 8 k-points, 7 steps): 11 min on 16 vCPUs (AMD EPYC)"}, {"method": "HSE06", "program": "our DFT code", "values": {"formation energy": -1.916}, "volume_above_measured_percent": -0.1, "vCPU_hours": 3.0, "longest_run": "Our DFT code, HSE06 relaxation (28 atoms, 8 k-points, 5 steps): 8.2 min on 16 vCPUs (AMD EPYC)"}, {"method": "HSE06+D3", "program": "our DFT code", "values": {}, "volume_above_measured_percent": -3.9, "vCPU_hours": 4.1, "longest_run": "Our DFT code, HSE06+D3 relaxation (28 atoms, 8 k-points, 6 steps): 10 min on 16 vCPUs (AMD EPYC)"}, {"method": "HSEsol", "program": "our DFT code", "values": {"formation energy": -1.937}, "volume_above_measured_percent": -3.0, "vCPU_hours": 3.5, "longest_run": "Our DFT code, HSEsol relaxation (28 atoms, 8 k-points, 6 steps): 8.7 min on 16 vCPUs (Intel Xeon)"}, {"method": "PBE0", "program": "our DFT code", "values": {}, "volume_above_measured_percent": -0.2, "vCPU_hours": 4.4, "longest_run": "Our DFT code, PBE0 relaxation (28 atoms, 8 k-points, 5 steps): 12 min on 16 vCPUs (Intel Xeon)"}, {"method": "r²SCAN0", "program": "our DFT code", "values": {"formation energy": -2.088}, "volume_above_measured_percent": -1.1, "vCPU_hours": 3.0, "longest_run": "Our DFT code, r²SCAN0 relaxation (28 atoms, 8 k-points, 4 steps): 7.0 min on 16 vCPUs (Intel Xeon)"}, {"method": "r²SCANh", "program": "our DFT code", "values": {"formation energy": -2.027}, "volume_above_measured_percent": -1.0, "vCPU_hours": 2.4, "longest_run": "Our DFT code, r²SCANh relaxation (28 atoms, 8 k-points, 4 steps): 4.9 min on 16 vCPUs (Intel Xeon)"}]}, "without_a_value": [{"methods": ["HSE06 in VASP"], "why": "Our set-up doesn't run it."}, {"methods": ["AM05 in VASP"], "why": "It ran, and gave no value of this that we count. Its report says: Elemental S couldn't be calculated in AM05, so there is no formation energy."}, {"methods": ["r²SCAN in ABINIT"], "why": "Our set-up doesn't run it."}, {"methods": ["r²SCAN-L in VASP"], "why": "Our set-up doesn't run it."}]}